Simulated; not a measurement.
{"material": "In on InAlAs₂(110)", "family": "semiconductors under one contact", "design": {"semiconductor": "InAlAs2", "face": "(110)", "contact": "In"}, "name": "In on InAlAs₂(110)", "semiconductor": "InAlAs2", "semiconductor_face": "(110)", "contact": "In", "contact_structure": "body-centred tetragonal", "contact_space_group": "I4/mmm", "spin": "none, so any magnetic order is left out", "terminating_element": null, "segregated_element": null, "method": "Periodic cells of alternating semiconductor and contact, each with two interfaces and its own orientation of the contact, which takes the strain. The learned potential PET-MAD chose each cell's endings and arrangement. Our DFT code then relaxed all but the semiconductor's middle in r²SCAN (PAW, 480 eV). A barrier joins r²SCAN's Fermi level to the bulk's HSE06 band edges through the electrostatic potential in that middle, with spin–orbit coupling in the valence edge. It and the interface energy are means of the cell's two interfaces. The interface energy is against the bulk semiconductor and the strained contact, whose strain energy is the learned potential's, at the chemical potentials given, which are in the middle of any range that is left free, and against the pure element for any added atoms. That with no reservoir has each cell at the potentials that favour it least, of those that the two crystals allow with the difference between the two mixed elements held as given. A relaxation has settled once its forces are under 0.12 eV/Å and the next step promises under 0.03 eV, or once they are under 0.35 eV/Å and two steps have gained under 0.03 eV.", "check_against_measurements": {"summary": "The calculated electron barriers were compared with 84 published values, for cleanly laid metals and a few silicides on 16 semiconductors, and their difference between two semiconductors under one contact was 0.42 eV off (root mean square), or 0.38 eV without two partly finished cases. Diamond, SiC, GaN and ZnO were then set aside, as their barriers had been 0.6 to 1.2 eV off in separate checks of changing the contact, and on the other eleven it was 0.30 eV off, against 0.58 eV for predicting none, with barriers that were 0.16 eV too low on average, and nearly 0.4 eV on ZnS, ZnTe and CdTe. The difference between two contacts on one III–V crystal was worse than predicting none, and so was that between two nitrides or other such compounds on Si or Ge. On Ge, counting a later comparison, six of the seven contacts that were calculated under 0.35 eV measure 0.49 to 0.60. The ordered alloys, InAs, GaSb, AlSb, AlP, BP, BAs, BeTe, CdSe, the polar faces of CdS, compound contacts on any of these but Si and Ge, hole barriers, interface energies and the effect of changing the face are unchecked.", "properties": {"electron barrier": {"bar": "missed, with an error in a change of 0.42 eV, against a bar of 0.40 and 1.50 for predicting no change, once two partly finished cases are counted", "least_change_taken_as_resolved": "0.45 eV"}}, "failed": {"a barrier's change between two contacts on one III–V crystal": "an error in a change of 0.22 eV, against a bar of 0.40 and 0.17 for predicting no change", "a barrier's change between two nitrides or other such compounds on Si or Ge": "an error in a change of 0.36 eV, against a bar of 0.40 and 0.26 for predicting no change"}}, "notes": ["arsenic's chemical potential is against its layers as r²SCAN relaxed them, which lie much further apart than in grey arsenic", "every interface is clean and at 0 K; the search lets the outer 3 to 4 Å of each crystal mix, which for a reactive metal can take up most or all of the contact, as that may be only 11 Å thick", "the search is short and can miss the lowest arrangement, and the barriers have no image lowering or band bending", "the k-mesh is shifted to leave out the zone's centre, so states at a band's very edge aren't sampled; a negative barrier means that the Fermi level lies in the band, and its size is rough", "VASP supplied the band edges' small steps from the k-mesh to the true extrema, and the spin–orbit shift", "the two mixed elements' chemical potentials differ as the energies of formation of InAs and AlAs do, or as nearly as the contact allows", "InAlAs₂ is an ordered crystal, which stands for the alloy with equal parts"], "caution": "Some of these results are doubtful; see the notes after them.", "electron_barrier_eV": 0.7, "hole_barrier_eV": 0.66, "hse06_band_gap_eV": 1.36, "interface_energy_J_per_m2": 0.35, "interface_energy_with_no_reservoir_J_per_m2": 0.35, "values_are": "means over the cells", "cells_without_a_result": 0, "barrier_standard_error_eV": 0.07, "barrier_standard_error_is": "from the 0.14 eV by which such a contact's cells usually scatter", "chemical_potentials_against_the_elements_eV": {"In": 0.0, "Al": -0.48, "As": -0.75}, "cells": [{"contact_face": "(101)", "contact_strains_percent": [-1.0, -3.9], "area_angstrom2": 73.6, "formula": "Al18As39In56", "electron_barrier_eV": 0.73, "hole_barrier_eV": 0.63, "interface_energy_J_per_m2": 0.33, "k_mesh": [4, 2, 1], "largest_force_eV_per_angstrom": 0.107, "relaxation_settled": true, "thickest_mixed_layer_angstrom": 0.0, "contact_atoms": 34, "contact_atoms_over_3.6_angstrom_from_the_semiconductors": 17, "structure_from_the_learned_potential": {"lattice_angstrom": [[0.0, 5.901, 0.0], [-12.467, 0.0, 0.0], [2.39, -0.44, 40.29]], "species": ["In", "In", "In", "In", "In", "In", "In", "In", "In", "In", "In", "In", "In", "In", "In", "In", "In", "As", "In", "As", "As", "Al", "As", "As", "Al", "Al", "As", "As", "As", "As", "In", "In", "In", "Al", "Al", "Al", "As", "As", "As", "As", "As", "As", "In", "In", "In", "Al", "As", "Al", "As", "Al", "As", "As", "As", "As", "In", "In", "In", "Al", "As", "Al", "As", "Al", "As", "As", "As", "As", "In", "In", "In", "Al", "As", "Al", "As", "Al", "As", "As", "As", "As", "In", "In", "In", "Al", "Al", "Al", "As", "As", "As", "As", "As", "As", "In", "In", "In", "In", "In", "In", "In", "In", "In", "In", "In", "In", "In", "In", "In", "In", "In", "In", "In", "In", "In", "In", "In"], "cartesian_positions_angstrom": [[-4.42, 5.521, -19.481], [-7.436, 2.109, -18.996], [-1.06, 1.471, -19.32], [-10.46, 1.372, -19.155], [-9.715, 4.367, -17.908], [-12.187, 4.369, -19.792], [-4.09, 2.481, -18.186], [-1.974, 4.722, -17.675], [-6.549, 4.748, -17.353], [-10.969, 2.105, -16.258], [-1.571, 1.851, -16.286], [-6.366, 1.806, -16.196], [-12.063, 5.18, -15.936], [-3.999, 5.935, -15.73], [-8.787, 6.113, -15.504], [-2.054, 2.877, -13.626], [-6.233, 2.99, -13.613], [-4.104, 4.525, -13.471], [-10.358, 2.867, -13.498], [-8.344, 4.548, -13.402], [-12.443, 4.487, -13.38], [-4.15, 5.896, -11.423], [-6.226, 1.358, -11.515], [-2.08, 1.34, -11.483], [-0.004, 5.9, -11.385], [-8.292, 5.891, -11.357], [-10.374, 1.306, -11.407], [-4.155, 4.561, -9.35], [-0.005, 4.551, -9.325], [-8.286, 4.54, -9.31], [-6.214, 2.933, -9.387], [-2.084, 2.95, -9.384], [-10.385, 2.965, -9.352], [-4.152, 5.902, -7.267], [-0.005, 5.908, -7.259], [-8.303, 5.908, -7.255], [-2.079, 1.355, -7.29], [-6.226, 1.351, -7.286], [-10.388, 1.347, -7.279], [-8.311, 4.554, -5.194], [-4.156, 4.554, -5.194], [0.0, 4.554, -5.194], [-10.389, 2.951, -5.194], [-6.233, 2.951, -5.194], [-2.078, 2.951, -5.194], [-8.311, 0.0, -3.117], [-10.389, 1.348, -3.117], [-4.156, 0.0, -3.117], [-6.233, 1.348, -3.117], [0.0, 0.0, -3.117], [-2.078, 1.348, -3.117], [-8.311, 4.554, -1.039], [-4.156, 4.554, -1.039], [0.0, 4.554, -1.039], [-10.389, 2.951, -1.039], [-6.233, 2.951, -1.039], [-2.078, 2.951, -1.039], [-8.311, 0.0, 1.039], [-10.389, 1.348, 1.039], [-4.156, 0.0, 1.039], [-6.233, 1.348, 1.039], [0.0, 0.0, 1.039], [-2.078, 1.348, 1.039], [-8.311, 4.554, 3.117], [-4.156, 4.554, 3.117], [0.0, 4.554, 3.117], [-10.389, 2.951, 3.117], [-6.233, 2.951, 3.117], [-2.078, 2.951, 3.117], [-8.311, 0.0, 5.194], [-10.389, 1.348, 5.194], [-4.156, 0.0, 5.194], [-6.233, 1.348, 5.194], [0.0, 0.0, 5.194], [-2.078, 1.348, 5.194], [-12.464, 4.518, 7.217], [-4.17, 4.548, 7.264], [-8.308, 4.55, 7.272], [-2.098, 2.947, 7.283], [-10.372, 2.936, 7.294], [-6.242, 2.927, 7.307], [-12.463, 5.883, 9.239], [-4.162, 5.898, 9.329], [-8.326, 5.875, 9.355], [-2.073, 1.327, 9.367], [-10.394, 1.336, 9.4], [-6.25, 1.324, 9.418], [-12.471, 4.542, 11.27], [-4.144, 4.471, 11.33], [-8.345, 4.479, 11.392], [-2.031, 2.89, 11.488], [-10.454, 2.882, 11.551], [-6.242, 2.895, 11.536], [-12.478, 6.481, 13.075], [-4.105, 5.486, 13.777], [-8.347, 5.667, 13.773], [-2.466, 2.039, 14.231], [-6.165, 1.644, 14.082], [-10.166, 2.077, 14.378], [-5.812, 6.16, 16.853], [-1.49, 4.912, 15.334], [-10.854, 4.969, 15.489], [-4.539, 3.426, 15.965], [-7.712, 3.6, 15.796], [-0.316, 2.084, 16.272], [-8.646, -0.398, 18.112], [-10.066, 2.299, 17.633], [-11.998, -0.665, 18.327], [-0.766, 2.437, 19.198], [-2.845, -0.544, 17.94], [-3.778, 2.278, 18.624], [-5.42, -1.066, 19.968], [-7.068, 2.535, 18.669]]}, "structure_relaxed_in_r2scan": {"lattice_angstrom": [[0.0, 5.901, 0.0], [-12.467, 0.0, 0.0], [2.294, -0.472, 40.204]], "species": ["In", "In", "In", "In", "In", "In", "In", "In", "In", "In", "In", "In", "In", "In", "In", "In", "In", "As", "In", "As", "As", "Al", "As", "As", "Al", "Al", "As", "As", "As", "As", "In", "In", "In", "Al", "Al", "Al", "As", "As", "As", "As", "As", "As", "In", "In", "In", "Al", "As", "Al", "As", "Al", "As", "As", "As", "As", "In", "In", "In", "Al", "As", "Al", "As", "Al", "As", "As", "As", "As", "In", "In", "In", "Al", "As", "Al", "As", "Al", "As", "As", "As", "As", "In", "In", "In", "Al", "Al", "Al", "As", "As", "As", "As", "As", "As", "In", "In", "In", "In", "In", "In", "In", "In", "In", "In", "In", "In", "In", "In", "In", "In", "In", "In", "In", "In", "In", "In", "In"], "cartesian_positions_angstrom": [[-4.478, 5.544, -19.426], [-7.424, 2.135, -18.957], [-1.029, 1.448, -19.278], [-10.41, 1.271, -19.154], [-9.707, 4.287, -17.948], [-12.196, 4.312, -19.773], [-4.078, 2.461, -18.157], [-2.008, 4.76, -17.785], [-6.525, 4.692, -17.397], [-10.884, 2.055, -16.256], [-1.588, 1.914, -16.266], [-6.332, 1.793, -16.164], [-12.169, 5.221, -15.929], [-3.983, 5.926, -15.747], [-8.711, 6.011, -15.617], [-2.051, 2.886, -13.611], [-6.244, 2.992, -13.602], [-4.114, 4.526, -13.469], [-10.41, 2.909, -13.525], [-8.356, 4.548, -13.416], [-12.476, 4.527, -13.361], [-4.153, 5.902, -11.424], [-6.232, 1.358, -11.506], [-2.083, 1.349, -11.466], [-0.005, 5.918, -11.361], [-8.31, 5.902, -11.379], [-10.385, 1.333, -11.426], [-4.161, 4.559, -9.348], [-0.004, 4.552, -9.313], [-8.294, 4.549, -9.321], [-6.223, 2.938, -9.394], [-2.086, 2.959, -9.385], [-10.384, 2.97, -9.366], [-4.154, 5.905, -7.269], [-0.002, 5.914, -7.258], [-8.305, 5.91, -7.261], [-2.081, 1.362, -7.289], [-6.228, 1.359, -7.287], [-10.386, 1.357, -7.284], [-8.311, 4.554, -5.194], [-4.156, 4.554, -5.194], [0.0, 4.554, -5.194], [-10.389, 2.951, -5.194], [-6.233, 2.951, -5.194], [-2.078, 2.951, -5.194], [-8.311, 0.0, -3.117], [-10.389, 1.348, -3.117], [-4.156, 0.0, -3.117], [-6.233, 1.348, -3.117], [0.0, 0.0, -3.117], [-2.078, 1.348, -3.117], [-8.311, 4.554, -1.039], [-4.156, 4.554, -1.039], [0.0, 4.554, -1.039], [-10.389, 2.951, -1.039], [-6.233, 2.951, -1.039], [-2.078, 2.951, -1.039], [-8.311, 0.0, 1.039], [-10.389, 1.348, 1.039], [-4.156, 0.0, 1.039], [-6.233, 1.348, 1.039], [0.0, 0.0, 1.039], [-2.078, 1.348, 1.039], [-8.311, 4.554, 3.117], [-4.156, 4.554, 3.117], [0.0, 4.554, 3.117], [-10.389, 2.951, 3.117], [-6.233, 2.951, 3.117], [-2.078, 2.951, 3.117], [-8.311, 0.0, 5.194], [-10.389, 1.348, 5.194], [-4.156, 0.0, 5.194], [-6.233, 1.348, 5.194], [0.0, 0.0, 5.194], [-2.078, 1.348, 5.194], [-12.457, 4.515, 7.216], [-4.169, 4.545, 7.26], [-8.307, 4.55, 7.272], [-2.092, 2.949, 7.285], [-10.366, 2.931, 7.302], [-6.242, 2.928, 7.31], [-12.453, 5.891, 9.239], [-4.16, 5.905, 9.322], [-8.317, 5.877, 9.361], [-2.066, 1.327, 9.356], [-10.387, 1.344, 9.409], [-6.246, 1.333, 9.414], [-12.46, 4.525, 11.254], [-4.143, 4.476, 11.318], [-8.316, 4.509, 11.419], [-2.042, 2.893, 11.48], [-10.408, 2.902, 11.569], [-6.229, 2.886, 11.554], [-12.522, 6.384, 13.131], [-4.125, 5.47, 13.782], [-8.289, 5.709, 13.821], [-2.538, 1.995, 14.18], [-6.096, 1.746, 14.153], [-10.222, 2.016, 14.343], [-5.862, 6.18, 16.91], [-1.454, 4.747, 15.312], [-10.822, 4.866, 15.484], [-4.512, 3.524, 16.04], [-7.669, 3.652, 15.898], [-0.411, 1.929, 16.264], [-8.749, -0.324, 18.102], [-10.112, 2.307, 17.475], [-11.962, -0.646, 18.279], [-0.748, 2.554, 19.174], [-2.742, -0.433, 17.828], [-3.767, 2.249, 18.62], [-5.423, -1.048, 19.924], [-7.064, 2.599, 18.707]]}}, {"contact_face": "(110)", "contact_strains_percent": [-1.2, -3.8], "area_angstrom2": 98.1, "formula": "Al24As52In80", "electron_barrier_eV": 0.67, "hole_barrier_eV": 0.69, "interface_energy_J_per_m2": 0.34, "k_mesh": [4, 2, 1], "largest_force_eV_per_angstrom": 0.052, "relaxation_settled": true, "thickest_mixed_layer_angstrom": 0.0, "contact_atoms": 54, "contact_atoms_over_3.6_angstrom_from_the_semiconductors": 38, "structure_from_the_learned_potential": {"lattice_angstrom": [[4.156, 5.901, 0.0], [-12.467, 5.901, 0.0], [6.486, -2.348, 41.902]], "species": ["In", "In", "In", "In", "In", "In", "In", "In", "In", "In", "In", "In", "In", "In", "In", "In", "In", "In", "As", "In", "In", "As", "As", "In", "As", "As", "Al", "Al", "As", "Al", "Al", "As", "As", "As", "As", "As", "As", "In", "In", "In", "In", "Al", "Al", "Al", "Al", "As", "As", "As", "As", "As", "As", "As", "As", "In", "In", "In", "In", "Al", "As", "Al", "As", "Al", "As", "Al", "As", "As", "As", "As", "As", "In", "In", "In", "In", "Al", "As", "Al", "As", "Al", "As", "Al", "As", "As", "As", "As", "As", "In", "In", "In", "In", "Al", "As", "Al", "As", "Al", "As", "Al", "As", "As", "As", "As", "As", "In", "In", "In", "In", "Al", "Al", "Al", "Al", "As", "As", "As", "As", "As", "As", "As", "In", "As", "In", "In", "In", "In", "In", "In", "In", "In", "In", "In", "In", "In", "In", "In", "In", "In", "In", "In", "In", "In", "In", "In", "In", "In", "In", "In", "In", "In", "In", "In", "In", "In", "In", "In", "In", "In", "In", "In"], "cartesian_positions_angstrom": [[-6.507, 7.341, -19.144], [-9.436, 7.986, -19.399], [-0.165, 3.236, -18.367], [-3.397, 3.416, -18.025], [-9.129, 10.698, -18.101], [-6.86, 4.557, -17.44], [-2.378, 6.154, -18.896], [0.524, 6.147, -17.997], [-5.794, 10.073, -17.714], [-10.402, 8.385, -16.467], [-4.287, 5.341, -15.991], [-2.708, 7.76, -16.371], [-1.599, 1.722, -16.151], [-6.269, 7.531, -16.155], [-8.76, 6.045, -15.535], [-11.84, 5.728, -15.71], [-0.237, 6.564, -15.14], [-10.379, 8.948, -13.652], [-4.148, 4.522, -13.462], [-2.021, 8.766, -13.612], [-2.126, 2.879, -13.556], [-0.062, 4.559, -13.404], [-8.312, 4.463, -13.446], [-6.23, 8.741, -13.563], [-8.23, 10.442, -13.41], [-10.363, 7.301, -11.551], [-4.152, 5.895, -11.409], [-8.332, 5.862, -11.422], [-2.087, 7.25, -11.455], [-0.019, 5.884, -11.338], [-8.271, 11.839, -11.397], [-2.076, 1.318, -11.446], [-6.246, 7.198, -11.45], [-4.154, 4.543, -9.345], [-8.33, 4.56, -9.337], [-8.289, 10.473, -9.345], [0.002, 4.536, -9.295], [-10.365, 8.862, -9.402], [-2.094, 8.868, -9.37], [-2.079, 2.94, -9.361], [-6.236, 8.844, -9.373], [-4.157, 5.902, -7.268], [-8.32, 5.906, -7.262], [-0.0, 5.914, -7.249], [-8.3, 11.811, -7.263], [-10.384, 7.264, -7.3], [-2.083, 7.255, -7.289], [-2.069, 1.34, -7.276], [-6.237, 7.247, -7.285], [-8.311, 4.554, -5.194], [-4.156, 4.554, -5.194], [-8.311, 10.455, -5.194], [0.0, 4.554, -5.194], [-6.233, 8.852, -5.194], [-6.233, 2.951, -5.194], [2.078, 2.951, -5.194], [-2.078, 2.951, -5.194], [-8.311, 5.901, -3.117], [-6.233, 7.249, -3.117], [-4.156, 5.901, -3.117], [-2.078, 7.249, -3.117], [4.156, 5.901, -3.117], [-10.389, 7.249, -3.117], [0.0, 5.901, -3.117], [-2.078, 1.348, -3.117], [-8.311, 4.554, -1.039], [-4.156, 4.554, -1.039], [-8.311, 10.455, -1.039], [0.0, 4.554, -1.039], [-6.233, 8.852, -1.039], [-6.233, 2.951, -1.039], [2.078, 2.951, -1.039], [-2.078, 2.951, -1.039], [-8.311, 5.901, 1.039], [-6.233, 7.249, 1.039], [-4.156, 5.901, 1.039], [-2.078, 7.249, 1.039], [4.156, 5.901, 1.039], [-10.389, 7.249, 1.039], [0.0, 5.901, 1.039], [-2.078, 1.348, 1.039], [-8.311, 4.554, 3.117], [-4.156, 4.554, 3.117], [-8.311, 10.455, 3.117], [0.0, 4.554, 3.117], [-6.233, 8.852, 3.117], [-6.233, 2.951, 3.117], [2.078, 2.951, 3.117], [-2.078, 2.951, 3.117], [-8.311, 5.901, 5.194], [-6.233, 7.249, 5.194], [-4.156, 5.901, 5.194], [-2.078, 7.249, 5.194], [4.156, 5.901, 5.194], [-10.389, 7.249, 5.194], [0.0, 5.901, 5.194], [-2.078, 1.348, 5.194], [-4.148, 4.544, 7.277], [-8.313, 4.539, 7.238], [-0.007, 4.54, 7.249], [-8.312, 10.441, 7.271], [-2.081, 2.933, 7.286], [-6.232, 8.838, 7.29], [-10.396, 8.843, 7.289], [-2.078, 8.844, 7.288], [-4.145, 5.894, 9.352], [-8.316, 5.897, 9.279], [-0.013, 5.896, 9.288], [-8.314, 11.784, 9.34], [-2.081, 1.311, 9.373], [-6.221, 7.224, 9.384], [-10.405, 7.237, 9.397], [-2.086, 7.261, 9.413], [-4.124, 4.521, 11.412], [-0.02, 4.524, 11.303], [-8.332, 4.569, 11.319], [-2.087, 2.88, 11.468], [-8.286, 10.354, 11.361], [-6.205, 8.77, 11.512], [-10.389, 8.811, 11.511], [-2.071, 8.875, 11.502], [-8.532, 6.433, 13.25], [-3.916, 5.458, 13.913], [-0.296, 6.251, 13.309], [-1.827, 1.6, 14.028], [-5.921, 7.729, 14.174], [-8.208, 11.152, 13.892], [1.443, 1.993, 14.21], [-6.687, 2.183, 14.25], [-9.814, 4.741, 15.504], [-1.501, 4.263, 15.337], [-6.736, 4.968, 15.351], [-4.262, 3.94, 16.744], [-4.655, 8.01, 17.003], [-10.837, 10.645, 15.417], [-8.202, 8.875, 16.081], [-1.678, 7.05, 16.927], [-2.616, 1.453, 16.993], [-6.205, 5.84, 18.383], [-6.229, 9.892, 18.837], [-9.06, 11.004, 18.176], [-0.214, 4.481, 18.093], [-3.358, 5.314, 19.385], [-8.983, 6.589, 17.846], [0.654, 1.61, 17.062], [-2.208, 2.491, 19.743], [-6.662, 2.993, 19.223], [-4.876, 7.668, 20.819], [-7.462, 4.581, 21.648], [-10.531, 5.615, 21.392], [-1.679, -0.36, 21.141], [-0.606, 6.577, 20.206], [-7.957, 7.542, 20.83], [-10.471, 8.733, 19.557], [0.05, 2.128, 21.625], [-4.544, 3.255, 21.802]]}, "structure_relaxed_in_r2scan": {"lattice_angstrom": [[4.156, 5.901, 0.0], [-12.467, 5.901, 0.0], [6.573, -2.156, 42.299]], "species": ["In", "In", "In", "In", "In", "In", "In", "In", "In", "In", "In", "In", "In", "In", "In", "In", "In", "In", "As", "In", "In", "As", "As", "In", "As", "As", "Al", "Al", "As", "Al", "Al", "As", "As", "As", "As", "As", "As", "In", "In", "In", "In", "Al", "Al", "Al", "Al", "As", "As", "As", "As", "As", "As", "As", "As", "In", "In", "In", "In", "Al", "As", "Al", "As", "Al", "As", "Al", "As", "As", "As", "As", "As", "In", "In", "In", "In", "Al", "As", "Al", "As", "Al", "As", "Al", "As", "As", "As", "As", "As", "In", "In", "In", "In", "Al", "As", "Al", "As", "Al", "As", "Al", "As", "As", "As", "As", "As", "In", "In", "In", "In", "Al", "Al", "Al", "Al", "As", "As", "As", "As", "As", "As", "As", "In", "As", "In", "In", "In", "In", "In", "In", "In", "In", "In", "In", "In", "In", "In", "In", "In", "In", "In", "In", "In", "In", "In", "In", "In", "In", "In", "In", "In", "In", "In", "In", "In", "In", "In", "In", "In", "In", "In", "In"], "cartesian_positions_angstrom": [[-6.81, 7.276, -19.262], [-9.765, 7.755, -19.202], [-0.063, 3.702, -18.248], [-3.177, 3.743, -17.946], [-9.327, 10.621, -18.084], [-6.549, 4.525, -17.521], [-2.255, 6.559, -19.11], [0.578, 6.628, -18.0], [-5.642, 9.927, -17.881], [-10.492, 8.187, -16.331], [-4.231, 5.587, -15.847], [-2.421, 7.756, -16.396], [-1.306, 1.883, -16.212], [-6.448, 7.556, -16.234], [-8.755, 5.805, -15.719], [-11.857, 5.514, -15.817], [0.038, 6.592, -15.079], [-10.387, 8.968, -13.622], [-4.18, 4.492, -13.422], [-2.067, 8.749, -13.625], [-2.126, 2.869, -13.594], [-0.069, 4.566, -13.363], [-8.342, 4.44, -13.458], [-6.251, 8.699, -13.566], [-8.234, 10.433, -13.409], [-10.376, 7.3, -11.538], [-4.158, 5.873, -11.389], [-8.354, 5.857, -11.432], [-2.099, 7.242, -11.445], [-0.021, 5.892, -11.312], [-8.277, 11.838, -11.401], [-2.079, 1.326, -11.435], [-6.256, 7.167, -11.441], [-4.157, 4.534, -9.322], [-8.343, 4.546, -9.341], [-8.296, 10.464, -9.346], [0.004, 4.529, -9.281], [-10.369, 8.851, -9.404], [-2.101, 8.862, -9.38], [-2.078, 2.939, -9.362], [-6.25, 8.825, -9.387], [-4.16, 5.904, -7.265], [-8.325, 5.902, -7.27], [-0.006, 5.912, -7.248], [-8.307, 11.806, -7.268], [-10.389, 7.266, -7.295], [-2.086, 7.262, -7.287], [-2.078, 1.348, -7.273], [-6.243, 7.248, -7.282], [-8.311, 4.554, -5.194], [-4.156, 4.554, -5.194], [-8.311, 10.455, -5.194], [0.0, 4.554, -5.194], [-6.233, 8.852, -5.194], [-6.233, 2.951, -5.194], [2.078, 2.951, -5.194], [-2.078, 2.951, -5.194], [-8.311, 5.901, -3.117], [-6.233, 7.249, -3.117], [-4.156, 5.901, -3.117], [-2.078, 7.249, -3.117], [4.156, 5.901, -3.117], [-10.389, 7.249, -3.117], [0.0, 5.901, -3.117], [-2.078, 1.348, -3.117], [-8.311, 4.554, -1.039], [-4.156, 4.554, -1.039], [-8.311, 10.455, -1.039], [0.0, 4.554, -1.039], [-6.233, 8.852, -1.039], [-6.233, 2.951, -1.039], [2.078, 2.951, -1.039], [-2.078, 2.951, -1.039], [-8.311, 5.901, 1.039], [-6.233, 7.249, 1.039], [-4.156, 5.901, 1.039], [-2.078, 7.249, 1.039], [4.156, 5.901, 1.039], [-10.389, 7.249, 1.039], [0.0, 5.901, 1.039], [-2.078, 1.348, 1.039], [-8.311, 4.554, 3.117], [-4.156, 4.554, 3.117], [-8.311, 10.455, 3.117], [0.0, 4.554, 3.117], [-6.233, 8.852, 3.117], [-6.233, 2.951, 3.117], [2.078, 2.951, 3.117], [-2.078, 2.951, 3.117], [-8.311, 5.901, 5.194], [-6.233, 7.249, 5.194], [-4.156, 5.901, 5.194], [-2.078, 7.249, 5.194], [4.156, 5.901, 5.194], [-10.389, 7.249, 5.194], [0.0, 5.901, 5.194], [-2.078, 1.348, 5.194], [-4.15, 4.517, 7.242], [-8.306, 4.525, 7.233], [0.002, 4.522, 7.231], [-8.303, 10.424, 7.251], [-2.072, 2.92, 7.298], [-6.226, 8.827, 7.295], [-10.386, 8.828, 7.299], [-2.077, 8.824, 7.298], [-4.156, 5.857, 9.302], [-8.314, 5.87, 9.284], [-0.006, 5.854, 9.288], [-8.301, 11.764, 9.317], [-2.07, 1.283, 9.362], [-6.222, 7.204, 9.366], [-10.393, 7.222, 9.385], [-2.088, 7.205, 9.375], [-4.135, 4.415, 11.295], [0.016, 4.504, 11.325], [-8.295, 4.531, 11.328], [-2.039, 2.851, 11.475], [-8.278, 10.346, 11.333], [-6.188, 8.763, 11.498], [-10.365, 8.768, 11.54], [-2.072, 8.752, 11.518], [-8.445, 6.454, 13.202], [-4.154, 5.302, 13.777], [-0.206, 6.262, 13.327], [-1.835, 1.72, 14.132], [-5.828, 7.68, 14.15], [-8.266, 11.208, 13.834], [1.455, 2.004, 14.26], [-6.782, 1.982, 14.229], [-9.619, 5.54, 15.863], [-1.759, 4.542, 15.353], [-6.736, 4.741, 15.341], [-4.299, 4.503, 17.135], [-4.936, 7.772, 17.017], [-10.827, 10.667, 15.523], [-7.678, 9.252, 15.974], [-1.529, 7.393, 16.982], [-2.561, 1.795, 17.075], [-6.266, 5.822, 19.167], [-6.109, 10.309, 18.727], [-9.154, 11.032, 18.272], [-0.269, 4.63, 18.049], [-3.414, 5.07, 20.04], [-8.567, 7.363, 18.073], [0.685, 1.699, 17.225], [-2.34, 2.25, 19.966], [-7.174, 2.925, 19.161], [-4.828, 7.613, 21.283], [-7.39, 4.543, 21.811], [-10.21, 5.897, 21.472], [-1.941, -0.461, 21.411], [-0.868, 6.575, 20.242], [-7.863, 7.97, 21.201], [-10.602, 8.791, 19.787], [-0.046, 2.092, 21.867], [-4.636, 3.036, 22.104]]}}, {"contact_face": "(001)", "contact_strains_percent": [4.8, -1.1], "area_angstrom2": 98.1, "formula": "Al24As52In78", "electron_barrier_eV": 0.74, "hole_barrier_eV": 0.62, "interface_energy_J_per_m2": 0.37, "k_mesh": [4, 4, 1], "largest_force_eV_per_angstrom": 0.046, "relaxation_settled": true, "thickest_mixed_layer_angstrom": 0.0, "contact_atoms": 50, "contact_atoms_over_3.6_angstrom_from_the_semiconductors": 36, "structure_from_the_learned_potential": {"lattice_angstrom": [[8.311, 5.901, 0.0], [-8.311, 5.901, 0.0], [-1.62, -4.843, 41.347]], "species": ["In", "In", "In", "In", "In", "In", "In", "In", "In", "In", "In", "In", "In", "In", "In", "In", "In", "In", "As", "As", "As", "In", "In", "As", "Al", "As", "Al", "As", "Al", "As", "Al", "As", "As", "As", "As", "As", "In", "In", "In", "In", "Al", "Al", "Al", "Al", "As", "As", "As", "As", "As", "As", "As", "As", "In", "In", "In", "In", "Al", "As", "Al", "As", "Al", "As", "Al", "As", "As", "As", "As", "As", "In", "In", "In", "In", "Al", "As", "Al", "As", "Al", "As", "Al", "As", "As", "As", "As", "As", "In", "In", "In", "In", "Al", "As", "Al", "As", "Al", "As", "Al", "As", "As", "As", "As", "As", "In", "In", "In", "In", "Al", "Al", "Al", "Al", "As", "As", "As", "As", "As", "As", "As", "As", "In", "In", "In", "In", "In", "In", "In", "In", "In", "In", "In", "In", "In", "In", "In", "In", "In", "In", "In", "In", "In", "In", "In", "In", "In", "In", "In", "In", "In", "In", "In", "In", "In", "In", "In", "In", "In", "In"], "cartesian_positions_angstrom": [[4.085, 8.335, -18.366], [-4.856, 5.786, -18.222], [-0.289, 7.045, -18.247], [0.026, 2.509, -18.333], [6.727, 5.542, -18.162], [2.174, 4.846, -18.066], [1.11, 9.847, -17.781], [-3.213, 8.793, -17.909], [-2.096, 4.646, -17.38], [2.278, 2.081, -16.348], [-2.151, 1.858, -16.129], [2.129, 7.47, -16.145], [4.335, 5.383, -15.968], [0.27, 11.832, -15.614], [-3.629, 6.459, -15.341], [-0.603, 6.511, -15.259], [-2.065, 8.631, -13.576], [2.083, 8.843, -13.614], [0.005, 4.604, -13.461], [-0.051, 10.368, -13.431], [-4.174, 4.611, -13.459], [-2.08, 3.015, -13.529], [2.078, 2.958, -13.615], [4.24, 4.452, -13.465], [-0.015, 11.786, -11.412], [-6.258, 7.252, -11.509], [4.19, 5.891, -11.446], [2.108, 7.238, -11.504], [-4.171, 5.897, -11.372], [6.243, 7.263, -11.48], [0.021, 5.886, -11.368], [-2.069, 7.208, -11.37], [0.015, 10.455, -9.338], [4.154, 4.559, -9.361], [-4.165, 4.545, -9.32], [0.015, 4.541, -9.314], [2.084, 2.938, -9.389], [2.083, 8.83, -9.389], [-2.077, 2.954, -9.368], [-2.075, 8.872, -9.336], [0.007, 11.808, -7.266], [4.153, 5.902, -7.274], [-4.157, 5.904, -7.259], [0.003, 5.906, -7.258], [-6.227, 7.256, -7.289], [6.234, 7.248, -7.286], [2.078, 7.252, -7.286], [-2.077, 7.249, -7.273], [-4.156, 4.554, -5.194], [0.0, 10.455, -5.194], [0.0, 4.554, -5.194], [4.156, 4.554, -5.194], [2.078, 8.852, -5.194], [-2.078, 8.852, -5.194], [-2.078, 2.951, -5.194], [2.078, 2.951, -5.194], [-4.156, 5.901, -3.117], [2.078, 7.249, -3.117], [8.311, 5.901, -3.117], [-2.078, 7.249, -3.117], [0.0, 5.901, -3.117], [6.233, 7.249, -3.117], [4.156, 5.901, -3.117], [-6.233, 7.249, -3.117], [-4.156, 4.554, -1.039], [0.0, 10.455, -1.039], [0.0, 4.554, -1.039], [4.156, 4.554, -1.039], [2.078, 8.852, -1.039], [-2.078, 8.852, -1.039], [-2.078, 2.951, -1.039], [2.078, 2.951, -1.039], [-4.156, 5.901, 1.039], [2.078, 7.249, 1.039], [8.311, 5.901, 1.039], [-2.078, 7.249, 1.039], [0.0, 5.901, 1.039], [6.233, 7.249, 1.039], [4.156, 5.901, 1.039], [-6.233, 7.249, 1.039], [-4.156, 4.554, 3.117], [0.0, 10.455, 3.117], [0.0, 4.554, 3.117], [4.156, 4.554, 3.117], [2.078, 8.852, 3.117], [-2.078, 8.852, 3.117], [-2.078, 2.951, 3.117], [2.078, 2.951, 3.117], [-4.156, 5.901, 5.194], [2.078, 7.249, 5.194], [8.311, 5.901, 5.194], [-2.078, 7.249, 5.194], [0.0, 5.901, 5.194], [6.233, 7.249, 5.194], [4.156, 5.901, 5.194], [-6.233, 7.249, 5.194], [0.01, 4.531, 7.24], [-4.173, 4.538, 7.247], [4.146, 4.554, 7.275], [0.007, 10.449, 7.263], [-2.084, 8.867, 7.266], [-2.084, 2.946, 7.287], [2.075, 8.822, 7.305], [2.078, 2.925, 7.304], [0.006, 5.888, 9.284], [-4.181, 5.892, 9.296], [4.177, 5.882, 9.356], [-0.022, 11.779, 9.336], [-2.083, 7.211, 9.304], [2.096, 7.232, 9.42], [6.232, 7.252, 9.396], [-6.266, 7.249, 9.433], [4.23, 4.451, 11.377], [-0.072, 10.362, 11.356], [-0.017, 4.607, 11.373], [-4.197, 4.587, 11.372], [2.058, 2.972, 11.53], [-2.093, 3.006, 11.441], [2.058, 8.828, 11.538], [-2.082, 8.619, 11.527], [-0.646, 6.472, 13.211], [-3.658, 6.431, 13.254], [0.26, 11.829, 13.536], [4.316, 5.483, 13.838], [2.279, 2.076, 14.253], [2.012, 7.518, 14.093], [-2.132, 1.911, 14.067], [-2.108, 4.668, 15.348], [-3.375, 8.928, 15.795], [1.092, 9.943, 15.793], [2.05, 4.953, 15.869], [0.056, 2.523, 16.253], [6.694, 5.595, 16.106], [-0.647, 7.369, 16.142], [-4.84, 5.845, 16.208], [4.004, 8.381, 16.252], [4.283, 5.45, 18.129], [-2.091, 2.077, 18.526], [-0.33, 4.889, 18.216], [-1.069, 9.413, 18.561], [-7.479, 6.04, 18.417], [2.71, 2.607, 18.16], [1.662, 7.486, 18.314], [-4.739, 4.1, 18.927], [-2.895, 6.72, 18.508], [-3.606, 9.032, 20.634], [6.661, 5.739, 20.784], [0.303, 2.431, 20.779], [-0.626, 7.108, 21.018], [1.291, 9.519, 21.003], [-5.46, 6.445, 21.078], [2.009, 5.055, 20.338], [4.017, 7.51, 21.034], [-2.314, 4.439, 20.861]]}, "structure_relaxed_in_r2scan": {"lattice_angstrom": [[8.311, 5.901, 0.0], [-8.311, 5.901, 0.0], [-1.467, -4.669, 41.259]], "species": ["In", "In", "In", "In", "In", "In", "In", "In", "In", "In", "In", "In", "In", "In", "In", "In", "In", "In", "As", "As", "As", "In", "In", "As", "Al", "As", "Al", "As", "Al", "As", "Al", "As", "As", "As", "As", "As", "In", "In", "In", "In", "Al", "Al", "Al", "Al", "As", "As", "As", "As", "As", "As", "As", "As", "In", "In", "In", "In", "Al", "As", "Al", "As", "Al", "As", "Al", "As", "As", "As", "As", "As", "In", "In", "In", "In", "Al", "As", "Al", "As", "Al", "As", "Al", "As", "As", "As", "As", "As", "In", "In", "In", "In", "Al", "As", "Al", "As", "Al", "As", "Al", "As", "As", "As", "As", "As", "In", "In", "In", "In", "Al", "Al", "Al", "Al", "As", "As", "As", "As", "As", "As", "As", "As", "In", "In", "In", "In", "In", "In", "In", "In", "In", "In", "In", "In", "In", "In", "In", "In", "In", "In", "In", "In", "In", "In", "In", "In", "In", "In", "In", "In", "In", "In", "In", "In", "In", "In", "In", "In", "In", "In"], "cartesian_positions_angstrom": [[4.027, 8.431, -18.46], [-5.09, 5.686, -18.211], [-0.008, 6.94, -18.2], [-0.171, 2.514, -18.298], [6.583, 5.504, -18.099], [2.195, 4.752, -18.066], [0.866, 9.833, -17.814], [-3.27, 8.815, -17.574], [-2.211, 4.712, -17.383], [2.177, 2.076, -16.381], [-2.261, 1.911, -16.164], [2.276, 7.556, -16.209], [4.289, 5.397, -15.879], [0.134, 11.882, -15.583], [-3.71, 6.434, -15.373], [-0.602, 6.499, -15.297], [-1.98, 8.602, -13.631], [2.116, 8.845, -13.655], [0.062, 4.611, -13.482], [-0.011, 10.383, -13.405], [-4.154, 4.613, -13.435], [-2.041, 3.034, -13.548], [2.12, 2.925, -13.633], [4.295, 4.4, -13.419], [0.011, 11.804, -11.391], [-6.233, 7.261, -11.485], [4.209, 5.899, -11.441], [2.12, 7.243, -11.522], [-4.147, 5.908, -11.358], [6.261, 7.277, -11.486], [0.035, 5.883, -11.38], [-2.047, 7.217, -11.381], [0.026, 10.455, -9.33], [4.17, 4.57, -9.352], [-4.152, 4.547, -9.312], [0.025, 4.546, -9.316], [2.098, 2.952, -9.387], [2.097, 8.833, -9.41], [-2.064, 2.959, -9.379], [-2.063, 8.875, -9.357], [0.016, 11.811, -7.264], [4.162, 5.909, -7.27], [-4.148, 5.91, -7.256], [0.01, 5.911, -7.26], [-6.219, 7.263, -7.289], [6.245, 7.258, -7.29], [2.086, 7.262, -7.294], [-2.07, 7.26, -7.28], [-4.156, 4.554, -5.194], [0.0, 10.455, -5.194], [0.0, 4.554, -5.194], [4.156, 4.554, -5.194], [2.078, 8.852, -5.194], [-2.078, 8.852, -5.194], [-2.078, 2.951, -5.194], [2.078, 2.951, -5.194], [-4.156, 5.901, -3.117], [2.078, 7.249, -3.117], [8.311, 5.901, -3.117], [-2.078, 7.249, -3.117], [0.0, 5.901, -3.117], [6.233, 7.249, -3.117], [4.156, 5.901, -3.117], [-6.233, 7.249, -3.117], [-4.156, 4.554, -1.039], [0.0, 10.455, -1.039], [0.0, 4.554, -1.039], [4.156, 4.554, -1.039], [2.078, 8.852, -1.039], [-2.078, 8.852, -1.039], [-2.078, 2.951, -1.039], [2.078, 2.951, -1.039], [-4.156, 5.901, 1.039], [2.078, 7.249, 1.039], [8.311, 5.901, 1.039], [-2.078, 7.249, 1.039], [0.0, 5.901, 1.039], [6.233, 7.249, 1.039], [4.156, 5.901, 1.039], [-6.233, 7.249, 1.039], [-4.156, 4.554, 3.117], [0.0, 10.455, 3.117], [0.0, 4.554, 3.117], [4.156, 4.554, 3.117], [2.078, 8.852, 3.117], [-2.078, 8.852, 3.117], [-2.078, 2.951, 3.117], [2.078, 2.951, 3.117], [-4.156, 5.901, 5.194], [2.078, 7.249, 5.194], [8.311, 5.901, 5.194], [-2.078, 7.249, 5.194], [0.0, 5.901, 5.194], [6.233, 7.249, 5.194], [4.156, 5.901, 5.194], [-6.233, 7.249, 5.194], [0.008, 4.525, 7.235], [-4.173, 4.523, 7.244], [4.14, 4.539, 7.258], [0.005, 10.438, 7.259], [-2.084, 8.856, 7.279], [-2.082, 2.937, 7.296], [2.073, 8.81, 7.322], [2.072, 2.913, 7.315], [-0.002, 5.874, 9.287], [-4.177, 5.874, 9.299], [4.163, 5.875, 9.333], [-0.028, 11.757, 9.344], [-2.089, 7.203, 9.309], [2.087, 7.228, 9.444], [6.224, 7.238, 9.394], [-6.266, 7.222, 9.429], [4.231, 4.423, 11.328], [-0.087, 10.322, 11.362], [-0.015, 4.547, 11.345], [-4.209, 4.6, 11.399], [2.07, 2.938, 11.541], [-2.125, 2.982, 11.454], [2.068, 8.813, 11.6], [-2.083, 8.567, 11.578], [-0.586, 6.39, 13.215], [-3.665, 6.484, 13.277], [0.151, 11.838, 13.526], [4.261, 5.571, 13.727], [2.198, 2.051, 14.294], [1.968, 7.593, 14.236], [-2.162, 1.894, 14.093], [-2.145, 4.696, 15.232], [-3.428, 9.056, 15.565], [1.047, 10.097, 15.79], [2.036, 4.908, 15.773], [-0.051, 2.483, 16.248], [6.582, 5.595, 16.196], [-0.812, 7.673, 16.077], [-4.809, 5.771, 16.221], [4.082, 8.522, 16.291], [4.188, 5.332, 18.21], [-2.083, 1.965, 18.547], [-0.401, 5.062, 17.706], [-0.573, 9.385, 18.718], [-7.442, 6.139, 18.316], [2.851, 2.493, 17.793], [1.837, 7.417, 18.002], [-4.58, 4.07, 19.086], [-2.86, 6.738, 18.448], [-3.758, 9.091, 20.455], [6.339, 5.842, 20.865], [0.567, 2.26, 20.66], [-0.871, 7.363, 21.038], [1.42, 9.47, 21.232], [-5.296, 6.398, 21.009], [1.476, 5.296, 20.252], [4.215, 8.037, 21.474], [-1.732, 4.418, 20.535]]}}, {"contact_face": "(001)", "contact_strains_percent": [4.9, -1.2], "area_angstrom2": 98.1, "formula": "Al24As52In80", "electron_barrier_eV": 0.67, "hole_barrier_eV": 0.69, "interface_energy_J_per_m2": 0.37, "k_mesh": [4, 2, 1], "largest_force_eV_per_angstrom": 0.052, "relaxation_settled": true, "thickest_mixed_layer_angstrom": 0.0, "contact_atoms": 53, "contact_atoms_over_3.6_angstrom_from_the_semiconductors": 37, "structure_from_the_learned_potential": {"lattice_angstrom": [[4.156, 5.901, 0.0], [-12.467, 5.901, 0.0], [2.569, 2.522, 41.835]], "species": ["In", "In", "In", "In", "In", "In", "In", "In", "In", "In", "In", "In", "In", "In", "In", "In", "In", "In", "As", "In", "As", "As", "In", "As", "In", "Al", "As", "Al", "Al", "As", "Al", "As", "As", "As", "As", "As", "As", "In", "In", "In", "In", "Al", "Al", "Al", "Al", "As", "As", "As", "As", "As", "As", "As", "As", "In", "In", "In", "In", "Al", "As", "Al", "As", "Al", "As", "Al", "As", "As", "As", "As", "As", "In", "In", "In", "In", "Al", "As", "Al", "As", "Al", "As", "Al", "As", "As", "As", "As", "As", "In", "In", "In", "In", "Al", "As", "Al", "As", "Al", "As", "Al", "As", "As", "As", "As", "As", "In", "In", "In", "In", "Al", "Al", "Al", "Al", "As", "As", "As", "As", "As", "As", "As", "In", "As", "In", "In", "In", "In", "In", "In", "In", "In", "In", "In", "In", "In", "In", "In", "In", "In", "In", "In", "In", "In", "In", "In", "In", "In", "In", "In", "In", "In", "In", "In", "In", "In", "In", "In", "In", "In", "In", "In"], "cartesian_positions_angstrom": [[2.203, 7.69, -19.178], [-0.805, 7.133, -19.096], [-4.949, 8.489, -18.662], [-10.331, 5.56, -18.063], [-8.165, 9.047, -17.857], [-4.657, 4.124, -18.232], [1.411, 4.88, -17.485], [-7.42, 5.122, -17.641], [-1.654, 4.502, -17.492], [-2.439, 8.259, -16.568], [-8.37, 11.271, -15.887], [-6.192, 7.478, -16.158], [-11.11, 8.031, -16.389], [-0.329, 6.398, -15.33], [-1.856, 1.742, -16.18], [-3.863, 5.76, -15.773], [-8.847, 6.406, -15.209], [-6.233, 8.721, -13.586], [-8.26, 10.375, -13.409], [-2.035, 8.859, -13.695], [-8.354, 4.499, -13.407], [0.032, 4.533, -13.425], [-10.335, 8.775, -13.589], [-4.102, 4.54, -13.442], [-2.05, 2.915, -13.564], [-8.303, 11.808, -11.403], [-2.064, 7.285, -11.534], [-0.003, 5.894, -11.387], [-4.129, 5.918, -11.402], [-6.24, 7.198, -11.447], [-8.324, 5.854, -11.356], [-10.384, 7.242, -11.443], [-2.072, 1.331, -11.464], [-8.305, 10.452, -9.344], [-0.001, 4.566, -9.32], [-4.135, 4.556, -9.347], [-8.313, 4.528, -9.301], [-2.061, 8.855, -9.397], [-6.237, 8.834, -9.372], [-10.393, 8.866, -9.36], [-2.066, 2.948, -9.371], [-8.308, 11.804, -7.266], [-0.002, 5.914, -7.254], [-8.311, 5.905, -7.253], [-4.149, 5.904, -7.268], [-2.075, 7.261, -7.296], [-10.388, 7.253, -7.283], [-6.232, 7.244, -7.278], [-2.073, 1.349, -7.284], [-8.311, 4.554, -5.194], [-4.156, 4.554, -5.194], [-8.311, 10.455, -5.194], [0.0, 4.554, -5.194], [-6.233, 8.852, -5.194], [-6.233, 2.951, -5.194], [2.078, 2.951, -5.194], [-2.078, 2.951, -5.194], [-8.311, 5.901, -3.117], [-6.233, 7.249, -3.117], [-4.156, 5.901, -3.117], [-2.078, 7.249, -3.117], [4.156, 5.901, -3.117], [-10.389, 7.249, -3.117], [0.0, 5.901, -3.117], [-2.078, 1.348, -3.117], [-8.311, 4.554, -1.039], [-4.156, 4.554, -1.039], [-8.311, 10.455, -1.039], [0.0, 4.554, -1.039], [-6.233, 8.852, -1.039], [-6.233, 2.951, -1.039], [2.078, 2.951, -1.039], [-2.078, 2.951, -1.039], [-8.311, 5.901, 1.039], [-6.233, 7.249, 1.039], [-4.156, 5.901, 1.039], [-2.078, 7.249, 1.039], [4.156, 5.901, 1.039], [-10.389, 7.249, 1.039], [0.0, 5.901, 1.039], [-2.078, 1.348, 1.039], [-8.311, 4.554, 3.117], [-4.156, 4.554, 3.117], [-8.311, 10.455, 3.117], [0.0, 4.554, 3.117], [-6.233, 8.852, 3.117], [-6.233, 2.951, 3.117], [2.078, 2.951, 3.117], [-2.078, 2.951, 3.117], [-8.311, 5.901, 5.194], [-6.233, 7.249, 5.194], [-4.156, 5.901, 5.194], [-2.078, 7.249, 5.194], [4.156, 5.901, 5.194], [-10.389, 7.249, 5.194], [0.0, 5.901, 5.194], [-2.078, 1.348, 5.194], [-4.14, 4.556, 7.255], [-8.314, 4.512, 7.236], [0.002, 4.571, 7.265], [-8.337, 10.431, 7.266], [-2.062, 2.957, 7.275], [-6.257, 8.833, 7.296], [-10.414, 8.83, 7.29], [-2.062, 8.843, 7.298], [-4.144, 5.94, 9.287], [-8.317, 5.822, 9.308], [0.008, 5.956, 9.305], [-8.351, 11.75, 9.347], [-2.062, 1.372, 9.387], [-6.261, 7.21, 9.381], [-10.409, 7.144, 9.332], [-2.071, 7.303, 9.452], [-4.159, 4.604, 11.323], [0.074, 4.546, 11.288], [-8.373, 4.471, 11.38], [-2.068, 3.048, 11.417], [-8.344, 10.318, 11.375], [-6.28, 8.694, 11.558], [-10.395, 8.702, 11.416], [-2.07, 8.862, 11.624], [-8.717, 6.238, 13.314], [-3.739, 6.083, 13.486], [0.385, 5.783, 13.604], [-1.79, 1.994, 13.996], [-6.21, 7.549, 14.22], [1.239, 1.616, 13.948], [-8.838, 11.059, 13.901], [-5.716, 2.061, 14.318], [-1.724, 4.671, 15.451], [-7.934, 5.742, 16.232], [-10.905, 6.505, 16.768], [-5.067, 4.666, 15.826], [-4.077, 8.563, 16.148], [-10.926, 9.756, 15.746], [-7.509, 9.485, 16.078], [-0.566, 7.615, 17.18], [-1.575, 1.852, 16.886], [-5.29, 10.002, 18.722], [-5.903, 6.952, 18.349], [-6.282, 3.739, 18.839], [-8.216, 11.084, 19.202], [-8.889, 8.098, 18.375], [1.378, 5.347, 18.23], [0.379, 2.636, 19.031], [-3.013, 5.981, 17.848], [-2.814, 3.245, 19.367], [-11.569, 7.04, 21.622], [-6.415, 9.957, 21.664], [-8.026, 6.144, 20.699], [-2.129, 0.744, 21.214], [-9.34, 9.033, 21.358], [-0.804, 8.469, 21.554], [-0.966, 5.657, 20.259], [-3.823, 8.497, 21.357], [-4.53, 5.639, 20.845]]}, "structure_relaxed_in_r2scan": {"lattice_angstrom": [[4.156, 5.901, 0.0], [-12.467, 5.901, 0.0], [2.351, 2.798, 42.105]], "species": ["In", "In", "In", "In", "In", "In", "In", "In", "In", "In", "In", "In", "In", "In", "In", "In", "In", "In", "As", "In", "As", "As", "In", "As", "In", "Al", "As", "Al", "Al", "As", "Al", "As", "As", "As", "As", "As", "As", "In", "In", "In", "In", "Al", "Al", "Al", "Al", "As", "As", "As", "As", "As", "As", "As", "As", "In", "In", "In", "In", "Al", "As", "Al", "As", "Al", "As", "Al", "As", "As", "As", "As", "As", "In", "In", "In", "In", "Al", "As", "Al", "As", "Al", "As", "Al", "As", "As", "As", "As", "As", "In", "In", "In", "In", "Al", "As", "Al", "As", "Al", "As", "Al", "As", "As", "As", "As", "As", "In", "In", "In", "In", "Al", "Al", "Al", "Al", "As", "As", "As", "As", "As", "As", "As", "In", "As", "In", "In", "In", "In", "In", "In", "In", "In", "In", "In", "In", "In", "In", "In", "In", "In", "In", "In", "In", "In", "In", "In", "In", "In", "In", "In", "In", "In", "In", "In", "In", "In", "In", "In", "In", "In", "In", "In"], "cartesian_positions_angstrom": [[2.126, 7.441, -19.29], [-1.029, 7.358, -19.309], [-4.954, 8.648, -18.606], [-10.43, 5.574, -18.128], [-8.253, 9.038, -17.784], [-4.678, 4.15, -18.053], [1.416, 4.866, -17.584], [-7.427, 5.295, -17.804], [-1.643, 4.708, -17.675], [-2.548, 8.287, -16.564], [-8.488, 11.419, -15.848], [-6.09, 7.48, -16.18], [-10.985, 7.995, -16.432], [-0.305, 6.377, -15.397], [-1.95, 1.985, -16.311], [-3.807, 5.725, -15.682], [-8.752, 6.316, -15.258], [-6.235, 8.736, -13.604], [-8.286, 10.376, -13.416], [-2.035, 8.839, -13.712], [-8.334, 4.485, -13.365], [0.053, 4.55, -13.427], [-10.355, 8.756, -13.631], [-4.081, 4.485, -13.381], [-1.994, 2.901, -13.562], [-8.3, 11.781, -11.392], [-2.062, 7.282, -11.524], [-0.003, 5.892, -11.383], [-4.127, 5.915, -11.383], [-6.237, 7.202, -11.45], [-8.322, 5.86, -11.338], [-10.39, 7.234, -11.457], [-2.059, 1.316, -11.458], [-8.299, 10.435, -9.329], [0.006, 4.555, -9.318], [-4.133, 4.551, -9.331], [-8.309, 4.526, -9.287], [-2.06, 8.851, -9.403], [-6.229, 8.827, -9.38], [-10.389, 8.851, -9.381], [-2.062, 2.942, -9.384], [-8.308, 11.803, -7.267], [0.0, 5.911, -7.257], [-8.312, 5.907, -7.25], [-4.148, 5.905, -7.263], [-2.073, 7.265, -7.294], [-10.389, 7.258, -7.285], [-6.23, 7.249, -7.278], [-2.073, 1.354, -7.285], [-8.311, 4.554, -5.194], [-4.156, 4.554, -5.194], [-8.311, 10.455, -5.194], [0.0, 4.554, -5.194], [-6.233, 8.852, -5.194], [-6.233, 2.951, -5.194], [2.078, 2.951, -5.194], [-2.078, 2.951, -5.194], [-8.311, 5.901, -3.117], [-6.233, 7.249, -3.117], [-4.156, 5.901, -3.117], [-2.078, 7.249, -3.117], [4.156, 5.901, -3.117], [-10.389, 7.249, -3.117], [0.0, 5.901, -3.117], [-2.078, 1.348, -3.117], [-8.311, 4.554, -1.039], [-4.156, 4.554, -1.039], [-8.311, 10.455, -1.039], [0.0, 4.554, -1.039], [-6.233, 8.852, -1.039], [-6.233, 2.951, -1.039], [2.078, 2.951, -1.039], [-2.078, 2.951, -1.039], [-8.311, 5.901, 1.039], [-6.233, 7.249, 1.039], [-4.156, 5.901, 1.039], [-2.078, 7.249, 1.039], [4.156, 5.901, 1.039], [-10.389, 7.249, 1.039], [0.0, 5.901, 1.039], [-2.078, 1.348, 1.039], [-8.311, 4.554, 3.117], [-4.156, 4.554, 3.117], [-8.311, 10.455, 3.117], [0.0, 4.554, 3.117], [-6.233, 8.852, 3.117], [-6.233, 2.951, 3.117], [2.078, 2.951, 3.117], [-2.078, 2.951, 3.117], [-8.311, 5.901, 5.194], [-6.233, 7.249, 5.194], [-4.156, 5.901, 5.194], [-2.078, 7.249, 5.194], [4.156, 5.901, 5.194], [-10.389, 7.249, 5.194], [0.0, 5.901, 5.194], [-2.078, 1.348, 5.194], [-4.15, 4.56, 7.253], [-8.325, 4.519, 7.237], [0.005, 4.57, 7.258], [-8.341, 10.435, 7.253], [-2.068, 2.966, 7.272], [-6.264, 8.837, 7.295], [-10.411, 8.832, 7.287], [-2.073, 8.855, 7.286], [-4.157, 5.961, 9.283], [-8.321, 5.837, 9.31], [-0.004, 5.988, 9.278], [-8.37, 11.776, 9.32], [-2.074, 1.406, 9.385], [-6.273, 7.231, 9.377], [-10.416, 7.154, 9.314], [-2.085, 7.317, 9.415], [-4.182, 4.635, 11.327], [0.05, 4.591, 11.263], [-8.364, 4.469, 11.369], [-2.088, 3.085, 11.426], [-8.386, 10.33, 11.31], [-6.296, 8.738, 11.549], [-10.464, 8.732, 11.387], [-2.047, 8.852, 11.605], [-8.687, 6.083, 13.449], [-4.045, 5.96, 13.627], [0.504, 5.764, 13.6], [-1.744, 2.111, 14.053], [-6.335, 7.709, 14.236], [1.335, 1.669, 13.931], [-8.82, 11.168, 13.802], [-5.78, 1.81, 14.21], [-1.731, 4.808, 15.397], [-7.69, 5.625, 16.283], [-10.602, 6.458, 16.658], [-5.031, 4.273, 15.87], [-4.051, 8.468, 16.017], [-10.814, 9.811, 15.804], [-7.596, 9.647, 16.054], [-0.614, 7.472, 17.315], [-1.554, 1.976, 16.986], [-5.204, 9.924, 18.811], [-5.736, 6.866, 18.293], [-6.322, 3.588, 19.012], [-8.012, 11.106, 19.207], [-8.699, 8.096, 18.414], [1.507, 5.357, 18.393], [0.611, 2.486, 18.983], [-2.973, 5.582, 17.984], [-2.862, 2.94, 19.642], [-11.57, 7.144, 21.78], [-6.32, 10.071, 21.843], [-8.164, 6.268, 20.858], [-2.07, 0.601, 21.505], [-9.435, 9.349, 21.443], [-0.86, 8.122, 21.678], [-0.954, 5.416, 20.253], [-3.898, 8.211, 21.435], [-4.959, 5.485, 20.994]]}}], "notes_on_the_results": {"notes": ["in cells 1, 2, 3 and 4 the thin contact has sheared, changed its structure or lost its order, as most atoms in its middle have left its crystal's sites, and the interface energy includes what that gained", "the learned potential has this contact's own cell up to 4% from r²SCAN's, so its choice of cells, and the strain energy that the interface energy rests on, are less sure"]}, "run_times": ["structure search with the learned potential PET-MAD, 8 runs (75 to 161 atoms): 274 to 690 s each on 16 vCPUs (AMD EPYC, Intel Xeon).", "r²SCAN relaxation in our DFT code, 4 runs (113 to 156 atoms): 194 to 883 s each on 16 vCPUs (AMD EPYC, Intel Xeon).", "r²SCAN single point in our DFT code (113 atoms): 353 s on 16 vCPUs (AMD EPYC).", "r²SCAN single point in our DFT code, 3 runs (154 to 156 atoms): 86 to 176 s each on 60 vCPUs (AMD EPYC)."]}